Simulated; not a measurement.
{"formula": "PNH3F5", "space_group": "P2_1/c", "property": "relaxed structure and formation energy", "method": {"name": "r²SCAN+rVV10", "program": "dft", "known_error": "On molecular and organic crystals with hydrogen in our tests, none with a Hubbard U, it put 14 formation energies 0.1 eV per atom below their measured enthalpies, and made volumes 5% too small, on average. Its competing phases and elements may have used any of our builds. Put on one zero, their energies agreed within 0.13 meV per atom in nine of ten, but about one magnetic run in fifty ended in another state."}, "notes": ["A learned potential took the relaxation's first steps, and DFT finished it. No distortion of lower symmetry was looked for, except any that an order of spins or orbitals brings, so the crystal may be unstable against one.", "The hull is built from a list of measured and predicted phases of these elements, in the same method. Most of those were relaxed by a learned potential and then loosely by DFT, which in a few left the potential's cell as it was.", "The formation energy leaves out zero-point energy, which matters with so much hydrogen, and in our tests those of compounds rich in N–H bonds lay 0.06 to 0.19 eV per atom below their measured enthalpies.", "The cohesive energy is relative to free atoms, and not to free molecules.", "A label such as H1 counts that element's sites, in the structure's order.", "Our list of phases has no other structure of this formula, so none was compared.", "In a crystal of molecules, the gap in r²SCAN+rVV10 was typically 35 to 45% narrower than by G₀W₀ in our tests."], "structure": {"cell": {"a": 4.699, "b": 8.947, "c": 9.428, "beta": 117.73}, "sites": [["P", "4e", 0.1417, 0.1147, 0.2487], ["N", "4e", 0.4621, 0.2294, 0.4025], ["H", "4e", 0.3381, 0.6661, 0.0322], ["H", "4e", 0.3869, 0.2274, 0.9798], ["H", "4e", 0.4737, 0.6834, 0.6466], ["F", "4e", 0.1167, 0.7303, 0.2466], ["F", "4e", 0.1332, 0.0202, 0.3918], ["F", "4e", 0.1642, 0.2176, 0.1121], ["F", "4e", 0.1383, 0.5171, 0.3851], ["F", "4e", 0.4143, 0.0057, 0.2489]], "relaxed_in": "r²SCAN+rVV10", "before_relaxation": {"source": "a calculated one from the Materials Project", "space_group": "P2_1/c", "cell": {"a": 4.867, "b": 9.399, "c": 9.837, "beta": 118.3}, "sites": [["P", "4e", 0.1265, 0.1114, 0.2489], ["N", "4e", 0.4476, 0.2212, 0.3991], ["H", "4e", 0.3664, 0.658, 0.0309], ["H", "4e", 0.371, 0.2265, 0.9669], ["H", "4e", 0.4749, 0.7037, 0.6509], ["F", "4e", 0.1216, 0.7242, 0.2432], ["F", "4e", 0.1244, 0.02, 0.3896], ["F", "4e", 0.1413, 0.2107, 0.1149], ["F", "4e", 0.1531, 0.5176, 0.38], ["F", "4e", 0.392, 0.0069, 0.2479]]}}, "values": {"formation_energy_eV_per_atom": -1.989, "energy_above_hull_meV_per_atom": 0, "cohesive_energy_eV_per_atom": 3.97, "band_gap_eV": 8.56, "gap_is_direct": false, "least_direct_gap_eV": 8.58, "density_g_per_cm3": 2.71, "volume_Å3_per_atom": 8.77, "magnetic_order": "none", "dimensions_of_bonding": 0, "is_polar": false, "nearest_neighbours_Å": {"N–H": 1.02, "P–F": 1.59}, "neighbours": {"P": "5 F (1 at 1.59, 3 at 1.61 and 1 at 1.63 Å) and 1 N at 1.84 Å", "N": "3 H at 1.02 Å and 1 P at 1.84 Å", "H1 and H3": "1 N at 1.02 Å, facing 1 F at 2.03 to 2.07 Å (N–H···F 149 to 171°)", "H2": "1 N at 1.02 Å, facing 1 F at 1.97 Å (N–H···F 159°)", "F1, F2, F3, F4 and F5": "1 P at 1.59 to 1.63 Å"}, "lowest_mixture_of_other_formulas": [{"formula": "PF5", "space_group": "P6_3/mmc", "share_of_atoms": 0.45, "formation_energy_eV_per_atom": -2.827, "structure_is_from": "the Materials Project"}, {"formula": "NH4F", "space_group": "P-43m", "share_of_atoms": 0.45, "formation_energy_eV_per_atom": -0.962, "structure_is_from": "our own calculations"}, {"formula": "PNF2", "space_group": "Cmc2_1", "share_of_atoms": 0.1, "formation_energy_eV_per_atom": -1.964, "structure_is_from": "the Materials Project"}], "energy_above_that_mixture_meV_per_atom": -87}, "notes_on_the_results": {"notes": ["The strongest bonds, judged by their lengths, form separate PNH₃F₅ groups, and the shortest contact between those is H–F at 1.97 Å. Between atoms other than H it is F–F at 2.83 Å.", "The formation energy is relative to black P (measured enthalpies usually start from red P or else from white P, which lies higher), N₂ molecules, H₂ molecules and F₂ molecules.", "The NH₄F in the mixture lies 11 meV per atom below a measured form, which is in space group P6_3mc (COD 2107259).", "The relaxed crystal is itself among the listed phases, one from the Materials Project, and the Materials Project or the COD lists a sample in its space group.", "No moments survive from a start with parallel spins.", "The band gap is indirect, from a point near k = (0.09, 0.03, −0.05) to Γ. At their nearest, the two edges' k-points lie 0.13 Å⁻¹ apart. The least direct gap lies at Γ. Here k is in the reciprocal axes of the conventional cell."]}, "run_times": {"relaxation_and_ground_state": ["The learned potential PET-MAD, first guess at the structure, which DFT may not use (40 atoms): 17 s on 4 vCPUs (AMD EPYC).", "r²SCAN+rVV10 single point (40 atoms, 36 k-points, spin-polarised): 7 s on 16 vCPUs (AMD EPYC).", "r²SCAN+rVV10 relaxation, 2 runs (40 atoms): 10 s (108 k-points, 2 steps) and 19 s (36 k-points, 10 steps) on 16 vCPUs.", "r²SCAN+rVV10 single point with band energies, 2 runs (40 atoms, 36 k-points): 11 s (bands at 37 k-points) and 13 s (bands at 71 k-points) on 16 vCPUs.", "Together these used 17 vCPU-minutes."]}}